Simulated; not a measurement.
{"formula": "Cu2Cd3Cl8", "space_group": "C2/m", "property": "effective masses", "method": {"name": "r²SCAN+rVV10 without spin–orbit coupling or phonons, as the bare bands' conductivity masses, averaged over each edge's carriers at 300 K", "program": "The DFT code and BoltzTraP2 26.3.1"}, "notes": ["The layers lie in the bc plane.", "A carrier's mass is the harmonic mean over directions.", "The distance to the next band is the least at one k-point, among the states within 0.1 eV of the edge.", "Values are capped at 50 mₑ. A heavier mass is only rough, and the interpolation's noise can make it far too light.", "Coordinates of k are in the reciprocal axes of the conventional cell.", "The remaining notes are on the crystal's structure and ground state.", "r²SCAN binds monovalent Cu in halides too weakly against divalent Cu and the metal, by 0.3 to 0.5 eV for each Cu atom in our tests against measurement. So it makes the real CuCl, CuBr and CuI unstable, and halides with less Cu too stable.", "r²SCAN+rVV10 puts Cu's and Ag's filled d levels too high, so such a compound's gap is typically 1 to 2 eV too narrow, and can close."], "caution": "Some of these results are doubtful; see the notes after them.", "values": {"electron_mass_mₑ": 0.35, "electron_masses_by_direction_mₑ": {"along b": 0.33, "along c": 0.33, "normal to the bc plane": 0.41}, "electron_mass_within_layers_mₑ": 0.33, "electron_density_of_states_mass_mₑ": 0.35, "effective_density_of_conduction_states_at_300_K_per_cm3": 5.1e+18, "conduction_bottom_at": "Γ", "distance_to_the_next_conduction_band_eV": 1.08, "hole_mass_mₑ": 6.6, "hole_masses_by_direction_mₑ": {"along b": 3.6, "at 3° from c": 6.4, "at 3° from the normal to the bc plane": "over 50"}, "hole_mass_within_layers_mₑ": 4.6, "hole_density_of_states_mass_mₑ": 7.6, "effective_density_of_valence_states_at_300_K_per_cm3": 5.2e+20, "valence_top_at": "zone-boundary point k = (1, 0, 0)", "distance_to_the_next_valence_band_eV": 0.01}, "structure": {"cell": {"a": 12.49, "b": 7.635, "c": 6.601, "beta": 110.73}, "sites": [["Cu", "4i", 0.3863, 0, 0.923], ["Cd", "2a", 0, 0, 0], ["Cd", "4h", 0, 0.2542, 0.5], ["Cl", "4i", 0.1248, 0, 0.7488], ["Cl", "4i", 0.3726, 0, 0.2542], ["Cl", "8j", 0.1251, 0.245, 0.2539]], "relaxed_in": "r²SCAN+rVV10", "starting_structure": "a calculated one from the Alexandria database"}, "ground_state": {"method": "r²SCAN+rVV10", "program": "dft", "energy_above_hull_meV_per_atom": 12, "magnetic_order": "none"}, "notes_on_the_results": {"notes": ["Holes, whose edge lies at the zone-boundary point k = (1, 0, 0): 3.61 mₑ along b, 6.38 at 3° from c and 55 at 3° from the normal to the bc plane, with a harmonic mean of 6.63. Within the layers the mass runs from 3.61 mₑ along b to 6.39 along c, with a harmonic mean of 4.61. Their density-of-states mass, with all bands and valleys, is 7.57 mₑ. At the edge's own wavevector, the next band lies 0.12 eV lower. Among the states within 0.1 eV of the edge, that vertical distance falls to about 0.01 eV.", "The gap of these bands, 1.86 eV, is well under HSE06's with spin–orbit coupling, 3.18, so their edges may be other states than the real ones, or have other shapes."], "on_the_method": {"known_error": "We have no test on bands as narrow as its holes', whose masses depend strongly on the functional, and whose real carriers often hop as small polarons."}}, "run_times": {"this_property": ["r²SCAN+rVV10 single point with band energies, 6 runs (13 atoms, 32 k-points): from 10 s (bands at 55 k-points) to 29 s (bands at 320 k-points) on 16 vCPUs, summing to 1.9 min.", "BoltzTraP2, band interpolation and Boltzmann transport (13 atoms, 6 bands, 408 irreducible k-points): 23 s on 4 vCPUs (AMD EPYC).", "Together these used 32 vCPU-minutes."]}}